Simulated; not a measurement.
{"formula": "Cs2Rb2KCuSb2", "space_group": "R-3m", "property": "spin–orbit splittings at the band edges", "method": {"name": "r²SCAN with spin–orbit coupling", "program": "dft", "known_error": "In our tests on 11 semiconductors with no atom heavier than tellurium, r²SCAN's split-off energies were typically 5% under the measured ones (in Carrier and Wei, arXiv:cond-mat/0403409), while its gaps are usually too narrow, and its spin splittings have had only one test against measurement (Sakano et al., arXiv:1205.3005)."}, "notes": ["The bands, and so the gap, were made self-consistent with spin–orbit coupling, with no atom moved.", "The crystal has an inversion, which with time reversal keeps every level twofold, so no band's spins are split.", "Coordinates of k are in the reciprocal axes of the conventional cell.", "The remaining notes are on the crystal's structure and ground state.", "The gap in r²SCAN+rVV10 is typically 20 to 30% too narrow, by our tests."], "values": {"r²SCAN_gap_without_the_coupling_eV": 1.35, "r²SCAN_gap_with_the_coupling_eV": 1.32, "valence_top_at": "zone-boundary point k = (0.5, 0, 0.5)", "conduction_bottom_at": "Γ", "valence_spin_splitting_meV": 0, "valence_spin_splitting_coefficient_α_eV_Å": 0, "conduction_spin_splitting_meV": 0, "conduction_spin_splitting_coefficient_α_eV_Å": 0}, "structure": {"cell": {"a": 6.227, "c": 28.432}, "sites": [["Cs", "6c", 0, 0, 0.1421], ["Rb", "6c", 0, 0, 0.2847], ["K", "3a", 0, 0, 0], ["Cu", "3b", 0, 0, 0.5], ["Sb", "6c", 0, 0, 0.4123]], "relaxed_in": "r²SCAN+rVV10", "starting_structure": "a calculated one from the Open Quantum Materials Database"}, "ground_state": {"method": "r²SCAN+rVV10", "program": "dft", "energy_above_hull_meV_per_atom": 33, "magnetic_order": "none"}, "notes_on_the_results": {"notes": ["Without the coupling, neither edge is a threefold level that lies clear of the other bands, so no split-off energy is given."]}, "run_times": {"this_property": ["r²SCAN single point, 2 runs (8 atoms): 10 s (32 k-points) and 26 s (196 k-points) on 4 vCPUs (Intel Xeon).", "r²SCAN single point with band energies, 2 runs (8 atoms, 32 k-points): 18 s (bands at 19 k-points) and 29 s (bands at 40 k-points) on 4 vCPUs (Intel Xeon).", "r²SCAN+SOC single point with band energies (8 atoms, 32 k-points, with a search for the band edges over many further k-points): 13 s on 16 vCPUs (Intel Xeon).", "Together these used 9.0 vCPU-minutes."]}}